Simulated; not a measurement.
{"formula": "KLiZn2O3", "space_group": "P4_2/mnm", "property": "electric field gradients and quadrupole couplings", "method": {"name": "r²SCAN", "program": "dft", "known_error": "In our tests on 74 crystals, 83 quadrupole couplings of various elements lay typically 10% from the measured ones, and within 25% four times in five, though small ones can be far off."}, "notes": ["The gradients are for atoms at rest. Vzz is the tensor's principal value of largest size. A coupling is the size of eQVzz/h, for the isotope's tabulated quadrupole moment Q (Stone, IAEA, INDC(NDS)-0833, 2021). A site's number counts its element's sites in the structure's order.", "The remaining notes are on the crystal's structure and ground state.", "The gap of an oxide of Zn, Cd, In or tetravalent Sn in r²SCAN is often half the real one."], "structure": {"cell": {"a": 10.176, "c": 3.368}, "sites": [["K", "4f", 0.1079, 0.1079, 0], ["Li", "4g", 0.1988, 0.8012, 0], ["Zn", "8i", 0.1745, 0.4277, 0], ["O", "4f", 0.3654, 0.3654, 0], ["O", "8i", 0.1583, 0.6163, 0]], "relaxed_in": "r²SCAN", "starting_structure": "a guess, made by putting other elements into another crystal's structure, and relaxing or resizing it with learned potentials"}, "values": {"sites": {"K": {"Vzz_1e21_V_per_m2": -0.61, "asymmetry": 0.34, "isotope": "39K", "quadrupole_coupling_size_MHz": 0.895, "highest_NQR_line_MHz": 0.456}, "Li": {"Vzz_1e21_V_per_m2": 0.147, "asymmetry": 0.54, "isotope": "7Li", "quadrupole_coupling_size_MHz": 0.142, "highest_NQR_line_MHz": 0.075}, "Zn": {"Vzz_1e21_V_per_m2": 4.29, "asymmetry": 0.72, "Vzz_axis": "at right angles to c", "isotope": "67Zn", "quadrupole_coupling_size_MHz": 12.7, "highest_NQR_line_MHz": 3.51}, "O1": {"Vzz_1e21_V_per_m2": 6.23, "asymmetry": 0.49, "isotope": "17O", "quadrupole_coupling_size_MHz": 3.85, "highest_NQR_line_MHz": 1.11}, "O2": {"Vzz_1e21_V_per_m2": -4.69, "asymmetry": 0.2, "isotope": "17O", "quadrupole_coupling_size_MHz": 2.9, "highest_NQR_line_MHz": 0.864}}}, "ground_state": {"method": "r²SCAN", "program": "dft", "energy_above_hull_meV_per_atom": 0, "magnetic_order": "none"}, "run_times": {"this_property": ["r²SCAN single point with electric field gradients (28 atoms, 108 k-points): 32 s on 4 vCPUs (Intel Xeon)."]}}